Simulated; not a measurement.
{"formula": "Cs3MoF7", "space_group": "P4/mbm", "property": "effective masses", "method": {"name": "r²SCAN+U without spin–orbit coupling or phonons, as the bare bands' conductivity masses, averaged over each edge's carriers at 300 K", "program": "The DFT code and BoltzTraP2 26.3.1"}, "notes": ["A carrier's mass is the harmonic mean over directions.", "The distance to the next band is the least at one k-point, among the states within 0.1 eV of the edge.", "A density-of-states mass is that of one band with both spins which would hold as many carriers.", "The moments are held in their order, which a real crystal may have lost at 300 K. Another order, even of nearly the same energy, can halve or double a heavy mass.", "Values are capped at 50 mₑ. A heavier mass is only rough, and the interpolation's noise can make it far too light.", "These masses can depend strongly on the U, and with the same U two codes differed by a quarter in one of our tests. Real carriers in such a crystal may hop as small polarons, which are left out.", "The remaining notes are on the crystal's structure and ground state.", "The gap in r²SCAN+U may be too narrow, but a U on Mo or W can also open a gap in a crystal that is really a metal.", "r²SCAN+U can choose the wrong magnetic order, or give one to a crystal that really has none."], "caution": "Some of these results are doubtful; see the notes after them.", "values": {"electron_mass_mₑ": 23, "electron_masses_by_direction_mₑ": {"in the ab plane": "over 50", "along c": 7.9}, "electron_density_of_states_mass_mₑ": 11, "effective_density_of_conduction_states_at_300_K_per_cm3": 9.2e+20, "conduction_bottom_at": "Γ", "distance_to_the_next_conduction_band_of_its_spin_eV": 0.0, "distance_to_the_conduction_bottom_of_the_other_spin_eV": 1.06, "hole_mass_mₑ": "over 50", "hole_masses_by_direction_mₑ": {"in the ab plane": "over 50", "along c": 31}, "hole_density_of_states_mass_mₑ": 20, "effective_density_of_valence_states_at_300_K_per_cm3": 2.3e+21, "valence_top_at": "M", "distance_to_the_next_valence_band_of_its_spin_eV": 0.0, "distance_to_the_valence_top_of_the_other_spin_eV": 0.86}, "structure": {"cell": {"a": 8.554, "c": 6.306}, "sites": [["Cs", "2a", 0, 0, 0], ["Cs", "4h", 0.1921, 0.6921, 0.5], ["Mo", "2d", 0, 0.5, 0], ["F", "2b", 0, 0, 0.5], ["F", "4g", 0.1661, 0.6661, 0], ["F", "8k", 0.3885, 0.8885, 0.2219]], "relaxed_in": "r²SCAN+U (U = 2.7 eV on Mo)", "starting_structure": "a calculated one from the Alexandria database"}, "ground_state": {"method": "r²SCAN+U", "program": "dft", "energy_above_hull_meV_per_atom": 1, "magnetic_order": "ferromagnetic", "kind_of_order_is_decided_in_this_method": false}, "notes_on_the_results": {"notes": ["Electrons, whose edge lies at Γ: 300 mₑ in the ab plane and 7.92 along c, with a harmonic mean of 22.6. Their density-of-states mass, that of one band with both spins which would hold as many carriers as all their valleys do, is 11.0 mₑ. At the edge's own wavevector, the next band of its spin lies 0.03 eV higher. Among the states within 0.1 eV of the edge, that vertical distance falls to zero. The other spin's edge lies about 1.06 eV higher.", "The valence band comes within 0.02 eV of its top at Γ too.", "Holes, whose edge lies at M: 260 mₑ in the ab plane and 31.0 along c, with a harmonic mean of 75. Their band comes within 0.02 eV of that edge at Γ, where the gap counts as direct. Their density-of-states mass, that of one band with both spins which would hold as many carriers as all their valleys do, is 20.2 mₑ. Two bands of one spin meet at the edge, to within 5 meV. The other spin's edge lies about 0.86 eV lower.", "The remaining notes are on the crystal's structure and ground state.", "The magnetic order is undecided, since the lowest states are too close to rank with confidence."], "on_the_method": {"known_error": "We have no test on magnets or on bands as narrow as its electrons' and holes', whose masses depend strongly on the functional and the U, and whose real carriers often hop as small polarons."}}, "run_times": {"this_property": ["r²SCAN+U single point with band energies, 4 runs (22 atoms, 90 k-points, spin-polarised): from 25 s (bands at 30 k-points) to 2.1 min (bands at 320 k-points) on 16 vCPUs (Intel Xeon), summing to 4.9 min.", "BoltzTraP2, band interpolation and Boltzmann transport (22 atoms, 6 bands, 97 irreducible k-points): 4 s on 4 vCPUs (AMD EPYC).", "Together these used 78 vCPU-minutes."]}}